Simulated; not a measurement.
{"series": "Binding of NO₃⁻, to give Pb(II) with n × nitrate, at a net charge of +2 − n", "what_changes": "the number of ligands, n", "about": "These values are gathered from the members' own records, and the series may have further members that aren't given here. A pair of members is compared in the methods that have both. The methods disagree on it if two put it in opposite orders, each by more than any stated margin, and it's otherwise too close to tell if one is within that margin. Signs are counted likewise. A percentage is null where the mean size is within the margin. Agreement between methods doesn't show that they're right.", "quantities": [{"quantity": "log₁₀ K of binding, with 12 outer waters", "methods_and_checks": ["Single points in def2-TZVPD and SMD water, with any CCSD(T) in a local approximation (DLPNO) and near its basis limit, on B3LYP-D4's structures and vibrations of the lowest forms that a learned potential proposed, at 25 °C. Any CCSD(T) has ωB97M-V's outer waters. All methods share their arrangements, which scatter by about 6 kJ/mol a solute, so small differences between members may be chance. Against 553 binding constants that were measured, or follow from measured constants, ωB97M-V's values with 12 outer waters were 2.5 powers of ten off on average (50% of their mean size), with a mean error of +1.8. The other methods' average misses were: PBE0-D3(BJ) 3.3, r²SCAN-D4 2.9, CCSD(T) 2.5 (on 131). Between like-charged cases that differ only in the ion or the ligand, the 2741 changes were off by 67% of their measured mean size, and 92% of the 1754 of a power of ten or more had the right sign. Within one oxidation state, the 2708 changes were off by 67% of their measured mean size, and 92% of the 1736 of a power of ten or more had the right sign. The check of ωB97M-V, whose marks were 2 powers of ten, 50% and 85%, was missed."], "members": [{"member": "n = 1", "note": "[Pb(H₂O)₆]²⁺ + NO₃⁻ ⇌ [Pb(NO₃)(H₂O)₄]⁺ + 2 H₂O.", "ωB97M-V": 0.7, "PBE0-D3(BJ)": -0.3, "r²SCAN-D4": 0.7}, {"member": "n = 2", "note": "[Pb(NO₃)(H₂O)₄]⁺ + NO₃⁻ ⇌ [Pb(NO₃)₂(H₂O)₂] + 2 H₂O. Its record lists a doubt.", "ωB97M-V": 1.5, "PBE0-D3(BJ)": 3.4, "r²SCAN-D4": 2.3}], "agreement": {"margin": 0.5, "all methods": {"on_each_member's_sign": {"agree": 1, "disagree": 0, "too_close_to_tell": 1}, "on_each_pair's_order": {"agree": 1, "disagree": 0}}, "PBE0-D3(BJ) against ωB97M-V": {"on_each_member's_sign": {"agree": 1, "disagree": 0, "too_close_to_tell": 1}, "on_each_pair's_order": {"agree": 1, "disagree": 0}, "mean_difference": 0.45, "mean_absolute_difference_as_percent_of_the_mean_size": 131.8, "mean_absolute_difference_in_changes_between_members_as_percent_of_their_mean_size": 362.5}, "r²SCAN-D4 against ωB97M-V": {"on_each_member's_sign": {"agree": 2, "disagree": 0}, "on_each_pair's_order": {"agree": 1, "disagree": 0}, "mean_difference": 0.4, "mean_absolute_difference_as_percent_of_the_mean_size": 36.4, "mean_absolute_difference_in_changes_between_members_as_percent_of_their_mean_size": 100.0}}}, {"quantity": "log₁₀ K of binding, with no outer waters", "methods_and_checks": ["Single points in def2-TZVPD and SMD water, with any CCSD(T) in a local approximation (DLPNO) and near its basis limit, on B3LYP-D4's structures and vibrations of the lowest forms that a learned potential proposed, at 25 °C. Each species' form was chosen by ωB97M-V, allowing for outer waters, and so needn't be its lowest without them, or in another method. Against 553 binding constants that were measured, or follow from measured constants, ωB97M-V's values with no outer waters were 9.3 powers of ten off on average (185% of their mean size), with a mean error of +9.3. The other methods' average misses were: PBE0-D3(BJ) 10.0, r²SCAN-D4 10.1, LC-ωPBE-D3(BJ) 10.4, CCSD(T) 9.1 (on 188). Between like-charged cases that differ only in the ion or the ligand, the 2741 changes were off by 121% of their measured mean size, and 93% of the 1754 of a power of ten or more had the right sign. Within one oxidation state, the 2708 changes were off by 120% of their measured mean size, and 93% of the 1736 of a power of ten or more had the right sign. The check of ωB97M-V, whose marks were 2 powers of ten, 50% and 85%, was missed."], "members": [{"member": "n = 1", "note": "[Pb(H₂O)₆]²⁺ + NO₃⁻ ⇌ [Pb(NO₃)(H₂O)₄]⁺ + 2 H₂O.", "ωB97M-V": 1.1, "PBE0-D3(BJ)": 1.3, "r²SCAN-D4": 1.3, "LC-ωPBE-D3(BJ)": 0.9, "CCSD(T)": 2.0}, {"member": "n = 2", "note": "[Pb(NO₃)(H₂O)₄]⁺ + NO₃⁻ ⇌ [Pb(NO₃)₂(H₂O)₂] + 2 H₂O. Its record lists a doubt.", "ωB97M-V": 4.8, "PBE0-D3(BJ)": 3.9, "r²SCAN-D4": 4.7, "LC-ωPBE-D3(BJ)": 5.0, "CCSD(T)": 6.3}], "agreement": {"margin": 0.5, "all methods": {"on_each_member's_sign": {"agree": 2, "disagree": 0}, "on_each_pair's_order": {"agree": 1, "disagree": 0}}, "PBE0-D3(BJ) against ωB97M-V": {"on_each_member's_sign": {"agree": 2, "disagree": 0}, "on_each_pair's_order": {"agree": 1, "disagree": 0}, "mean_difference": -0.35, "mean_absolute_difference_as_percent_of_the_mean_size": 18.6, "mean_absolute_difference_in_changes_between_members_as_percent_of_their_mean_size": 29.7}, "r²SCAN-D4 against ωB97M-V": {"on_each_member's_sign": {"agree": 2, "disagree": 0}, "on_each_pair's_order": {"agree": 1, "disagree": 0}, "mean_difference": 0.05, "mean_absolute_difference_as_percent_of_the_mean_size": 5.1, "mean_absolute_difference_in_changes_between_members_as_percent_of_their_mean_size": 8.1}, "LC-ωPBE-D3(BJ) against ωB97M-V": {"on_each_member's_sign": {"agree": 2, "disagree": 0}, "on_each_pair's_order": {"agree": 1, "disagree": 0}, "mean_difference": 0.0, "mean_absolute_difference_as_percent_of_the_mean_size": 6.8, "mean_absolute_difference_in_changes_between_members_as_percent_of_their_mean_size": 10.8}, "CCSD(T) against ωB97M-V": {"on_each_member's_sign": {"agree": 2, "disagree": 0}, "on_each_pair's_order": {"agree": 1, "disagree": 0}, "mean_difference": 1.2, "mean_absolute_difference_as_percent_of_the_mean_size": 40.7, "mean_absolute_difference_in_changes_between_members_as_percent_of_their_mean_size": 16.2}}}, {"quantity": "the product's shortest bond from the centre to that ligand, in Å", "methods_and_checks": ["B3LYP-D4 in C-PCM water, with no outer waters. Each species' form was chosen by ωB97M-V, allowing for outer waters, and so needn't be its lowest without them, or in another method."], "members": [{"member": "n = 1", "note": "In [Pb(NO₃)(H₂O)₄]⁺.", "B3LYP-D4": 2.593}, {"member": "n = 2", "note": "In [Pb(NO₃)₂(H₂O)₂].", "B3LYP-D4": 2.507}]}]}